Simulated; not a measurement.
{"formula": "Ba2Cu2TeSeF2", "space_group": "P4mm", "property": "effective masses", "method": {"name": "r²SCAN without spin–orbit coupling or phonons, as the bare bands' conductivity masses, averaged over each edge's carriers at 300 K", "program": "The DFT code and BoltzTraP2 26.3.1", "known_error": "In our tests against HSE06 with spin–orbit coupling, r²SCAN's mean masses were 8% off for the electrons of 12 semiconductors and 13% off for the holes of nine, which were mostly too light."}, "notes": ["A carrier's mass is the harmonic mean over directions.", "The distance to the next band is the least at one k-point, among the states within 0.1 eV of the edge.", "Spin–orbit coupling on its heavy atoms can change the masses markedly.", "Spin–orbit coupling splits a degenerate valence top, and can make the holes' density-of-states mass lighter.", "Values are capped at 50 mₑ. A heavier mass is only rough, and the interpolation's noise can make it far too light.", "The remaining notes are on the crystal's structure and ground state.", "r²SCAN puts Cu's and Ag's filled d levels too high, so such a compound's gap is typically 0.6 to 1.1 eV too narrow, and can close.", "With spin–orbit coupling a gap in r²SCAN is usually too narrow, so it needn't be nearer the real one than the gap without."], "values": {"electron_mass_mₑ": 0.39, "electron_masses_by_direction_mₑ": {"in the ab plane": 0.29, "along c": 1.4}, "electron_density_of_states_mass_mₑ": 0.47, "effective_density_of_conduction_states_at_300_K_per_cm3": 8.1e+18, "conduction_bottom_at": "Γ", "distance_to_the_next_conduction_band_eV": 0.42, "hole_mass_mₑ": 0.85, "hole_masses_by_direction_mₑ": {"in the ab plane": 0.57, "along c": "over 50"}, "hole_density_of_states_mass_mₑ": 3.2, "effective_density_of_valence_states_at_300_K_per_cm3": 1.5e+20, "valence_top_at": "Γ", "distance_to_the_next_valence_band_eV": 0.0}, "structure": {"cell": {"a": 4.319, "c": 9.325}, "sites": [["Ba", "1a", 0, 0, 0], ["Ba", "1b", 0.5, 0.5, 0.3269], ["Cu", "2c", 0.5, 0, 0.6851], ["Te", "1a", 0, 0, 0.5212], ["Se", "1b", 0.5, 0.5, 0.8331], ["F", "2c", 0.5, 0, 0.1657]], "relaxed_in": "r²SCAN", "starting_structure": "a calculated one from the Open Quantum Materials Database"}, "ground_state": {"method": "r²SCAN", "program": "dft", "energy_above_hull_meV_per_atom": 7, "magnetic_order": "none"}, "notes_on_the_results": {"notes": ["Holes, whose edge lies at Γ: 0.57 mₑ in the ab plane and 140 along c, with a harmonic mean of 0.85. Their density-of-states mass, with all bands and valleys, is 3.23 mₑ. Two bands meet at the edge."]}, "run_times": {"this_property": ["r²SCAN single point with band energies, 3 runs (8 atoms, 64 k-points): from 11 s (bands at 1 k-point) to 35 s (bands at 111 k-points) on 4 vCPUs (AMD EPYC), summing to 64 s.", "r²SCAN single point with band energies, 4 runs (8 atoms, 64 k-points): from 10 s (bands at 222 k-points) to 20 s (bands at 320 k-points) on 16 vCPUs (AMD EPYC), summing to 53 s.", "BoltzTraP2, band interpolation and Boltzmann transport (8 atoms, 4 bands, 597 irreducible k-points): 21 s on 4 vCPUs (AMD EPYC).", "Together these used 20 vCPU-minutes."]}}